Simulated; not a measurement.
{"formula": "YOsPO", "space_group": "P4/nmm", "property": "relaxed structure and formation energy", "method": {"name": "r²SCAN", "program": "our DFT code", "known_error": "On compounds other than oxides and halides in our tests, it missed measured formation enthalpies by 0.06 eV per atom and volumes by 1.6% on average. Its competing phases and elements may have used any of our builds. Put on one zero, their energies agreed within 0.13 meV per atom in nine of ten, but about one magnetic run in fifty ended in another state."}, "notes": ["A learned potential took the relaxation's first steps, and DFT finished it. No distortion of lower symmetry was looked for, except any that an order of spins or orbitals brings, so the crystal may be unstable against one.", "The values with spin–orbit coupling rest on a further run, with no atom moved. All the others leave it out. In our tests on six compounds, our DFT code and VASP differed by 0.01 eV per atom on average in the coupling's effect on the formation energy.", "The hull is built from a list of measured and predicted phases of these elements, in the same method. Most of those were relaxed by a learned potential and then loosely by DFT, which in a few left the potential's cell as it was.", "In our tests the cohesive energies of 22 transition metals missed by 0.4 eV per atom on average, and a compound carries its elements' errors in proportion.", "The states at the Fermi level are averaged over about 0.1 eV.", "Our list of phases has no other structure of this formula, so none was compared."], "structure": {"origin_choice": 2, "cell": {"a": 3.98, "c": 7.919}, "sites": [["Y", "2c", 0.25, 0.25, 0.367], ["Os", "2a", 0.75, 0.25, 0], ["P", "2c", 0.25, 0.25, 0.8464], ["O", "2b", 0.75, 0.25, 0.5]], "relaxed_in": "r²SCAN", "before_relaxation": {"source": "a calculated one from the Open Quantum Materials Database", "space_group": "P4/nmm", "origin_choice": 2, "cell": {"a": 4.001, "c": 7.884}, "sites": [["Y", "2c", 0.25, 0.25, 0.365], ["Os", "2a", 0.75, 0.25, 0], ["P", "2c", 0.25, 0.25, 0.8442], ["O", "2b", 0.75, 0.25, 0.5]]}}, "values": {"formation_energy_eV_per_atom": -2.063, "energy_above_hull_meV_per_atom": 14, "cohesive_energy_eV_per_atom": 6.68, "band_gap_eV": 0.0, "states_at_fermi_level_per_eV_per_atom": 0.19, "unenhanced_sommerfeld_coefficient_mJ_per_K2_per_mol_of_atoms": 0.44, "density_g_per_cm3": 8.63, "volume_Å3_per_atom": 15.68, "magnetic_order": "none", "formation_energy_with_spin_orbit_eV_per_atom": -2.049, "band_gap_with_spin_orbit_eV": 0.0, "states_at_fermi_level_with_spin_orbit_per_eV_per_atom": 0.2, "dimensions_of_bonding": 3, "is_polar": false, "nearest_neighbours_Å": {"Y–O": 2.25, "Os–P": 2.33}, "neighbours": {"Y": "4 O at 2.25 Å and 4 P at 3.28 Å [1 more P at 3.80 Å]", "Os": "4 P at 2.33 Å and 4 Os at 2.81 Å [OsP₄ tetrahedron, angles 106 to 117°]", "P": "4 Os at 2.33 Å and 4 Y at 3.28 Å", "O": "4 Y at 2.25 Å"}, "shortest_distances_of_other_pairs_Å": {"Y–Y": 3.52, "Y–Os": 3.52}, "lowest_mixture_of_other_formulas": [{"formula": "Y2O3", "space_group": "Ia-3", "share_of_atoms": 0.417, "formation_energy_eV_per_atom": -3.871, "structure_is_from": "the Materials Project"}, {"formula": "OsP2", "space_group": "Pnnm", "share_of_atoms": 0.25, "formation_energy_eV_per_atom": -0.607, "structure_is_from": "the Materials Project"}, {"formula": "YP", "space_group": "Fm-3m", "share_of_atoms": 0.167, "formation_energy_eV_per_atom": -1.872, "structure_is_from": "the Materials Project"}, {"formula": "Os", "share_of_atoms": 0.167}], "energy_above_that_mixture_meV_per_atom": 14}, "notes_on_the_results": {"notes": ["Through its 4 P and 4 O, Y shares faces with 4 Y, edges with 4 Y and 4 Os, and corners with 4 Y and 8 Os. Through its 4 P, Os shares edges with 4 Y and 4 Os, and corners with 8 Y and 4 Os (Os–P–Os 117°).", "The formation energy is relative to hcp Y (ferromagnetic in r²SCAN, unlike the real metal; the moments lower that metal by about 40 meV per Y atom), hcp Os, black P (measured enthalpies usually start from red P or else from white P, which lies higher) and O₂ molecules.", "The relaxed crystal is itself among the listed phases, one built by analogy with a form of PrOsPO.", "No lower state came from starting with parallel spins.", "Its electrons could fill whole bands, but these overlap the next by at least 0.93 eV."]}, "run_times": {"relaxation_and_ground_state": ["The learned potential PET-MAD, first guess at the structure, which DFT may not use (8 atoms): 13 s on 4 vCPUs (AMD EPYC).", "Our DFT code, r²SCAN single point, 5 runs (8 atoms): from 7 s (294 k-points, light settings) to 15 s (810 k-points) on 4 vCPUs (Intel Xeon), summing to 49 s.", "Our DFT code, r²SCAN relaxation (8 atoms, 294 k-points, 5 steps): 13 s on 4 vCPUs (Intel Xeon).", "Our DFT code, r²SCAN relaxation (8 atoms, 810 k-points, 6 steps): 7 s on 16 vCPUs (AMD EPYC).", "Our DFT code, r²SCAN single point with band energies (8 atoms, 384 k-points, bands at 178 k-points): 12 s on 4 vCPUs (Intel Xeon).", "Our DFT code, r²SCAN single point with density of states (8 atoms, 144 k-points, 1,152-point k-mesh for the density of states): 12 s on 4 vCPUs (Intel Xeon).", "Our DFT code, r²SCAN+SOC single point with density of states (8 atoms, 144 k-points, 1,152-point k-mesh for the density of states): 18 s on 16 vCPUs (Intel Xeon).", "Together these used 13 vCPU-minutes."]}}